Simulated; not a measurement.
{"formula": "TaMnRh6", "space_group": "P4/mmm", "property": "relaxed structure and formation energy", "method": {"name": "r²SCAN", "program": "dft", "known_error": "On magnetic metals in our tests, it missed measured formation enthalpies by 0.08 eV per atom and volumes by 2% on average. Its competing phases and elements may have used any of our builds. Put on one zero, their energies agreed within 0.13 meV per atom in nine of ten, but about one magnetic run in fifty ended in another state."}, "notes": ["A learned potential took the relaxation's first steps, and DFT finished it. No distortion of lower symmetry was looked for, except any that an order of spins or orbitals brings, so the crystal may be unstable against one.", "The values with spin–orbit coupling rest on a further run, with no atom moved and the spins started along c. All the others leave it out.", "The hull is built from a list of measured and predicted phases of these elements, in the same method. Most of those were relaxed by a learned potential and then loosely by DFT, which in a few left the potential's cell as it was.", "In our tests the cohesive energies of 22 transition metals missed by 0.4 eV per atom on average, and a compound carries its elements' errors in proportion.", "The states at the Fermi level are averaged over about 0.1 eV.", "A label such as Rh1 counts that element's sites, in the structure's order.", "The formation energy is relative to bcc Ta, antiferromagnetic δ-Mn (lower in r²SCAN than its usual form) and fcc Rh.", "Our list of phases has no other structure of this formula, so none was compared.", "r²SCAN can give a metal moments that are too large, or that the real one lacks, and can choose the wrong order."], "structure": {"cell": {"a": 5.436, "c": 3.825}, "sites": [["Ta", "1a", 0, 0, 0], ["Mn", "1c", 0.5, 0.5, 0], ["Rh", "2f", 0, 0.5, 0], ["Rh", "4k", 0.251, 0.251, 0.5]], "relaxed_in": "r²SCAN", "before_relaxation": {"source": "a calculated one from the Alexandria database", "space_group": "P4/mmm", "cell": {"a": 5.471, "c": 3.854}, "sites": [["Ta", "1a", 0, 0, 0], ["Mn", "1c", 0.5, 0.5, 0], ["Rh", "2f", 0, 0.5, 0], ["Rh", "4k", 0.2524, 0.2524, 0.5]]}}, "values": {"formation_energy_eV_per_atom": -0.431, "energy_above_hull_meV_per_atom": 7, "cohesive_energy_eV_per_atom": 5.91, "band_gap_eV": 0.0, "states_at_fermi_level_per_eV_per_atom": 0.78, "unenhanced_sommerfeld_coefficient_mJ_per_K2_per_mol_of_atoms": 1.85, "density_g_per_cm3": 12.54, "volume_Å3_per_atom": 14.13, "magnetic_order": "antiferromagnetic", "kind_of_order_is_decided_in_this_method": true, "net_moment_μB_per_formula_unit": 0.0, "formation_energy_with_spin_orbit_eV_per_atom": -0.43, "band_gap_with_spin_orbit_eV": 0.0, "states_at_fermi_level_with_spin_orbit_per_eV_per_atom": 0.8, "dimensions_of_bonding": 3, "is_polar": false, "nearest_neighbours_Å": {"Mn–Rh": 2.71, "Rh–Rh": 2.71, "Ta–Rh": 2.72}, "neighbours": {"Ta": "12 Rh at 2.72 Å [cuboctahedron]", "Mn": "12 Rh (8 at 2.71 and 4 at 2.72 Å) [cuboctahedron]", "Rh1": "8 Rh at 2.71 Å, 2 Ta at 2.72 Å and 2 Mn at 2.72 Å [cuboctahedron]", "Rh2": "2 Mn at 2.71 Å, 8 Rh (6 at 2.71 and 2 at 2.73 Å) and 2 Ta at 2.72 Å [cuboctahedron]"}, "shortest_distances_of_other_pairs_Å": {"Ta–Ta": 3.83, "Mn–Mn": 3.83, "Ta–Mn": 3.84}, "lowest_mixture_of_other_formulas": [{"formula": "TaRh3", "space_group": "Pm-3m", "share_of_atoms": 0.5, "formation_energy_eV_per_atom": -0.649, "structure_is_from": "the Materials Project"}, {"formula": "MnRh7", "space_group": "Fm-3m", "share_of_atoms": 0.333, "formation_energy_eV_per_atom": -0.129, "structure_is_by_analogy": true}, {"formula": "MnRh", "space_group": "Pm-3m", "share_of_atoms": 0.167, "formation_energy_eV_per_atom": -0.42, "structure_is_from": "the Materials Project"}], "energy_above_that_mixture_meV_per_atom": 7}, "run_times": {"relaxation_and_ground_state": ["The learned potential PET-OMat, first guess at the structure, which DFT may not use (8 atoms): 9 s on 4 vCPUs (Intel Xeon).", "r²SCAN single point, 8 runs (spin-polarised): from 10 s (8 atoms, 72 k-points) to 43 s (8 atoms, 784 k-points) on 4 vCPUs (Intel Xeon), summing to 3.9 min.", "r²SCAN single point, 4 runs (16 atoms, spin-polarised): from 9 s (160 k-points, light settings) to 82 s (420 k-points) on 16 vCPUs, summing to 2.3 min.", "r²SCAN relaxation, 2 runs (spin-polarised): 12 s (8 atoms, 350 k-points, 5 steps) and 39 s (16 atoms, 180 k-points, 4 steps) on 16 vCPUs (Intel Xeon).", "r²SCAN single point with band energies (16 atoms, 420 k-points, bands at 195 k-points, spin-polarised): 85 s on 16 vCPUs (Intel Xeon).", "r²SCAN single point with density of states (16 atoms, 108 k-points, 864-point k-mesh for the density of states, spin-polarised): 49 s on 16 vCPUs (Intel Xeon).", "r²SCAN+SOC single point with density of states (16 atoms, 108 k-points, 864-point k-mesh for the density of states): 3.1 min on 16 vCPUs (Intel Xeon).", "Together these used 2.5 vCPU-hours."]}}